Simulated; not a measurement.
{"formula": "CaMg2Au", "space_group": "Cmcm", "property": "electron–phonon coupling and superconductivity", "method": {"name": "Harmonic phonons and their coupling to the electrons by linear response in PBEsol, with spin–orbit coupling, and then the isotropic Eliashberg equations, with an assumed μ* of 0.13, the conventional value (arXiv:cond-mat/9604124), which we take at the phonons' root mean square energy", "program": "dft", "known_error": "In our tests on 11 heavy superconductors it gave 0.4 to 3.4 times the measured transition temperatures, and typically 0.8 times."}, "notes": ["The mesh of phonons stands for a supercell 13 Å wide. The electrons' smearing of 0.4 eV, with which the phonons were calculated, can hide a weak charge-density wave. For the sums over the Fermi surface, the phonons and their coupling were interpolated onto a much denser mesh.", "With an eighth of the points on the mesh for the Fermi surface, λ comes out within 1%. The full mesh's density of states is within 3% of the converged one. The phonons' own mesh wasn't refined. At q = (0, 0, 0.5), q = (0, 1, 0.5) and q = (0.5, 0.5, 0) in the reciprocal axes of the cell that is given, where a distortion would double the primitive cell, the phonons are merely interpolated, so an instability there could be missed.", "A transition temperature of zero means that none was found down to 0.1 K.", "It's in PBEsol since we don't run r²SCAN's linear response with spin–orbit coupling."], "caution": "Some of these results are doubtful; see the notes after them.", "values": {"electron_phonon_coupling_lambda": 0.23, "lambda_by_the_element_that_moves": {"Ca": 0.05, "Mg": 0.1, "Au": 0.08}, "three_lowest_branches_share_of_lambda_percent": 25, "most_strongly_coupled_share_of_the_zone_that_gives_half_of_lambda_percent": 44, "superconducting_temperature_K": 0.0, "superconducting_temperature_at_other_mu_star_K": {"0.10": 0, "0.16": 0}, "superconducting_temperature_anisotropic_K": 0.0, "sommerfeld_coefficient_with_phonon_enhancement_mJ_per_K2_per_mol_of_formula_units": 5.6, "states_of_both_spins_at_fermi_level_per_eV_per_atom": 0.48, "plasma_energy_eV": 4.1, "root_mean_square_fermi_speed_1e6_m_per_s": 0.57, "coupling_weighted_logarithmic_mean_phonon_energy_meV": 14, "coupling_weighted_root_mean_square_phonon_energy_meV": 18, "lambda_times_mean_square_phonon_energy_meV2": 80, "phonon_energy_below_which_half_of_lambda_lies_meV": 17, "highest_phonon_energy_meV": 32}, "structure": {"cell": {"a": 4.343, "b": 10.653, "c": 8.259}, "sites": [["Ca", "4c", 0, 0.0566, 0.25], ["Mg", "8f", 0, 0.345, 0.0571], ["Au", "4c", 0, 0.7687, 0.25]], "relaxed_in": "r²SCAN", "starting_structure": "a calculated one from the Materials Cloud three-dimensional crystals database, as copied in the data set Massive Atomic Diversity"}, "ground_state": {"method": "r²SCAN", "program": "dft", "energy_above_hull_meV_per_atom": 0, "magnetic_order": "none"}, "notes_on_the_results": {"notes": ["The values aren't for the structure given, but for the one to which it relaxes again in PBEsol without spin–orbit coupling, where its volume is 2.1% smaller."]}, "run_times": {"this_property": ["PBEsol single point, 2 runs (8 atoms): 9 s (72 k-points) and 42 s (480 k-points) on 4 vCPUs (Intel Xeon).", "PBEsol relaxation (8 atoms, 240 k-points, 7 steps): 34 s on 4 vCPUs (Intel Xeon).", "PBEsol+SOC DFPT electron–phonon coupling with its ground state, Boltzmann resistivity and Eliashberg equations (8 atoms, 96 k-points, 12-point q-mesh, 2,592-point fine k- and q-mesh): 2.3 h on 60 vCPUs (Intel Xeon).", "Together these used 140 vCPU-hours."]}}